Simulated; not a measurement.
{"formula": "Li2CoCr2O6", "space_group": "C2/m", "property": "magnetocrystalline anisotropy and orbital moments", "method": {"name": "r²SCAN with spin–orbit coupling, by second variation with a local stand-in for r²SCAN's exchange–correlation kernel in the spins' response", "program": "dft", "known_error": "On 20 ferromagnetic metals in our tests, given their measured structures and orders, it had the measured easy direction for 15 and the anisotropy constant within a factor of two for 10, but another order can reverse its sign."}, "notes": ["These values belong to the calculated collinear order, which may well not be the real one, and another order would have others.", "The finest k-mesh has 3,600 points, with 67 empty bands and a smearing of 0.1 eV.", "An element's sites are numbered as they come in the structure.", "The remaining notes are on the crystal's structure and ground state.", "r²SCAN+U can choose the wrong magnetic order, or give one to a crystal that really has none."], "caution": "The crystal's structure or ground state is in some doubt; see the notes after the results.", "structure": {"cell": {"a": 12.614, "b": 2.873, "c": 5.808, "beta": 104.84}, "sites": [["Li", "4i", 0.3474, 0, 0.1855], ["Co", "2a", 0, 0, 0], ["Cr", "4i", 0.3392, 0, 0.6662], ["O", "4i", 0.1579, 0, 0.1001], ["O", "4i", 0.1765, 0, 0.5689], ["O", "4i", 0.4934, 0, 0.7817]], "relaxed_in": "r²SCAN+U (U = 2.3 eV on Co and 1 eV on Cr)", "starting_structure": "a calculated one from the Materials Project"}, "values": {"anisotropy_constant_MJ_per_m3": null}, "ground_state": {"method": "r²SCAN+U", "program": "dft", "energy_above_hull_meV_per_atom": 75, "magnetic_order": "ferromagnetic", "kind_of_order_is_decided_in_this_method": false}, "notes_on_the_results": {"notes": ["None of the figures below is given as a value, since it is an oxide or a halide that comes out as a metal, which is often false and then spoils the anisotropy.", "Spin–orbit coupling is added to the collinear state by second variation. In r²SCAN the spin moments within atomic spheres are Co −0.06, Cr 2.11, O3 −0.06 μB. This calculation leaves out the U, so its moments and gap differ from the ground state's. The net spin moment gives μ₀M = 0.57 T.", "The easiest direction comes out as [1 0 0.61]. Spins along b cost 0.128 meV per magnetic atom more, and along [−0.01 0 1], the hardest, 0.170. The barrier between the first two is K = 0.40 MJ/m³, to within about 0.01 from the k-points and their smearing.", "Orbital moments within atomic spheres, in second variation, with the spins along [1 0 0.61] and then along b, and positive where parallel to the atom's spin: Co 0.003 and 0.018; Cr −0.036 and −0.031; O3 0.002 and 0.001 μB.", "The remaining notes are on the crystal's structure and ground state.", "The magnetic order is undecided, since the lowest states are too close to rank with confidence.", "The ground state's Fermi level lies about 0.5 eV below a gap of about 2.1 eV, with 1 hole between them for every 11 atoms.", "The crystal comes out as a metal with its U, which suits insulators: a U favours moments, and an order of charges or orbitals that would open a gap can be missed."]}, "run_times": {"this_property": ["r²SCAN single point with force-theorem magnetic anisotropy, 2 runs (11 atoms, 450 k-points, spin-polarised): 51 s and 2.9 min (3,600-point k-mesh for the non-self-consistent bands) on 16 vCPUs (Intel Xeon).", "pymatgen, Ewald sums of magnetic dipoles: 2 s on 4 vCPUs (AMD EPYC).", "Together these used 60 vCPU-minutes."]}}